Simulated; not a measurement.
{"property": "capture of carriers at a defect's level", "host": "wurtzite GaN", "formula": "GaN", "space_group": "P6_3mc", "defect": "Li on a site of Ga next to an interstitial F", "symbol": "Li_Ga–F_i", "level": "(0/-1)", "series": ["Capture at the levels of Li_Ga–F_i in wurtzite GaN", "Capture at the (0/-1) level of Li_Ga in wurtzite GaN, alone and with a neighbouring defect", "Capture at the (0/-1) level of F_i in wurtzite GaN, alone and with a neighbouring defect"], "method": "Every value is calculated by DFT, and not measured, in our plane-wave PAW DFT code. Each is under its method's name: the screened hybrid HSE06; DD-r²SCAN, which is r²SCAN with a share of 1/ε∞ = 0.184 of unscreened exact exchange; the middle-range hybrid HISS; or plain r²SCAN, whose gap is too narrow. The cell has 156 sites, on r²SCAN's lattice, with one mean-value k-point and smooth cutoffs centred on 510 eV (HSE06 and HISS) and 570 eV (DD-r²SCAN and r²SCAN). Each charge's start came from a search of many sites, shapes and spins in r²SCAN and HSE06, on an earlier build. HSE06 relaxed those starts. To find two states that a downhill path joins, one charge's structure is then given the other charge and relaxed. Each method relaxed both states at those spins, and followed each along the line through the minima, with closed shells kept unpolarised. Lower electronic states were searched for at both minima's structures, and not at the other points. The points take a looser SCF tolerance than the default, which moved a test's energy by under 0.2 meV. Where the carrier leaves its orbital on the defect, the difference of the two curves is extended as a straight line. Levels have Kumagai and Oba's correction (Phys. Rev. B 89, 195205), and count from that method's own band edges. The ions beyond the cell are added, as a second vibration that a point charge displaces, to the relaxation energies, Huang–Rhys factors, light, barriers and cross-sections. Cross-sections follow Alkauskas, Yan and Van de Walle (Phys. Rev. B 90, 075202), on each method's anharmonic curves. All take HSE06's electron–phonon coupling with the bands within 26 meV of the edge, uncorrected for the cell's charge, and a point charge's Sommerfeld factor at HSE06's harmonic mean mass. That analysis is by our own code. There is no spin–orbit coupling, dispersion term, vibrational entropy or narrowing of the gap by vibrations.", "lab_check": {"result": "This kind missed most of the marks that were set before it was compared with measurements. Only its levels passed. The figures are HSE06's, mostly for Si, Ge and GaN, and no gate oxide or silicon nitride was checked.", "levels": "Passed in HSE06 and DD-r²SCAN, and missed in the other two. 55 of 57 were found, and missed by 0.13 eV on average (10% of the gap), and by up to 0.67. DD-r²SCAN's missed by 0.13, HISS's by 0.18 and r²SCAN's by 0.28. Differences within a host missed by 0.14 eV, which is 90% of their mean size, though those over 0.2 eV had the right sign in 93% of pairs. The only three in oxides (Ga₂O₃ and ZnO) were all about 0.4 eV too shallow (34 to 71% of their depth). HSE06's gaps of GaN and AlN are 8% too narrow, and the other hybrids' 5 to 16% too wide. Oxides' gaps may be further off.", "relaxation_energies": "Missed. 20 were too large by 0.17 eV on average (53% of the measured mean), as an offset and not a factor, and the other hybrids' were larger still. In GaN about 0.07 eV of that comes from how the measured ones are defined. Changes within a host were good to 28%, and those over 0.1 eV had the right sign in 96% of pairs. Ten phonon energies were 37% too low, largely as they leave out the ions beyond the cell.", "light": "Missed. All 16 energies were too low, by 0.45 eV on average (17%; DD-r²SCAN's missed by 12% and HISS's by 11%) and by up to 1.3 in ZnO, though changes over 0.2 eV within a host all had the right sign. Ten widths in GaN were within 11% on average, but their order was unreliable.", "cross_sections": "Missed badly. 30 of 44 got a value. The 16 that release under three times their relaxation energy were off by a median factor of 10, and by up to 10⁵. The other 14 were off by a median factor of about 6,000, and by up to 10¹⁰ or more, nearly all too low, as were all 7 at attractive centres.", "barriers": "Missed. The cross-sections' own had a value for only 11, which missed by 0.02 eV on average, or as much as their size. Of the 16 classical barriers on the curves, 8 were under 0.1 eV, and the rest were 0.12 to 2.3 eV. So a high barrier or a small cross-section here doesn't show that the real capture is slow."}, "known_error": "A random sample, of 69 levels of 25 defects, was repeated in HSE06 in a cell about twice as large, at one k-point. In gaps over 2 eV the levels moved by 0.3% of the gap on average, the relaxation energies by 1.5% of their mean and the barriers by 5% of theirs. In narrower gaps those were 1.3%, 7% and 27%, the last mostly in a few cases. Cross-sections typically moved under twofold, but at worst by over 10⁵ (in Ge). By the later, fuller set of those repeats, about one in nine distances between the minima, and one in seven Huang–Rhys factors, moved by 10% or more. Searching 26 crossings in all coordinates changed their barriers by about 20% of their mean, and lowered 5 by over 0.1 eV. In a small cell, VASP's HSE06 repeated 172 sums of the two relaxation energies to 0.3% of their mean in the wider gaps, and to 0.5% in the narrower. In one more it ended in another electronic state, and was 55% higher. A barrier that rests on an extended curve is rough. Searching 61 defects again, with three times the random moves, found a lower state at 7 of their 183 stable charges (4%).", "definitions": "Q is the mass-weighted distance along the straight line from the higher charge's minimum (x = 0) to the lower's (x = 1). A charge's relaxation energy is its energy at the other's structure above its own minimum. Its phonon energy is from the cell's curvature along Q about that minimum, and its Huang–Rhys factor counts the phonons in its relaxation. A barrier on the curves is the least classical energy at which the two states meet, with the carrier at its band's edge. Tunnelling or a crossing off the line can make a real activation energy far lower, and a repulsive centre's field adds to it. Marcus's is (released − λ)²/4λ, for the mean relaxation energy λ, where the two are within twofold. A capture is inverted if it releases more than the final charge's relaxation energy. Light's energies are vertical ones, between the level and that band's edge. They're given where they lie in the gap and both charges keep the carrier on the defect, and don't show that it glows. A width is at half height, for a Gaussian. It takes one vibration along the line for all those in the cell, and so is narrower than they would give wherever soft and stiff ones both take part. A cross-section is for direct capture by many phonons alone, into one final structure, and is the coefficient over √(3kT/m), with the density-of-states mass. It leaves out capture through excited or hydrogen-like states, other vibrations, Auger capture and light, so a real one can be far larger. The carrier is taken to be in its band, though many oxides trap holes by themselves. A host's atom between the sites, with an empty site beside it, has sometimes just swung aside by about 1 Å, with its bonds whole. A small v is a vacancy.", "notes_with_values_in_HSE06_unless_they_name_another_method": ["Some of these results are doubtful; see the notes after them."], "band_gap_eV": {"HSE06": 3.21, "DD-r²SCAN": 3.69, "HISS": 4.06, "r²SCAN": 2.36}, "level_above_valence_band_eV": {"HSE06": 1.02, "DD-r²SCAN": 1.32, "HISS": 1.47, "r²SCAN": 0.54}, "distance_between_the_minima_u½Å": {"HSE06": 2.04, "DD-r²SCAN": 2.04, "HISS": 2.22, "r²SCAN": 1.71}, "longest_move_of_an_atom_Å": {"HSE06": 0.22, "DD-r²SCAN": 0.22, "HISS": 0.25, "r²SCAN": 0.18}, "part_of_each_relaxation_energy_from_ions_beyond_the_cell_eV": 0.14, "states": [{"charge": 0, "net_spin_μB": 1, "structure_in_HSE06": "One F lies between the sites, with 1 N at 1.45 Å and 1 Li at 1.74 Å. One Li lies 0.74 Å from a 4-fold site of Ga, with 1 F at 1.74 Å, 3 N at 1.88 to 2.39 Å and 2 Ga at 2.63 Å. Those two atoms are 1.74 Å apart.", "relaxation_is_a_rough_one_from_an_extended_curve_in": "r²SCAN", "relaxation_energy_eV": {"HSE06": 0.66, "DD-r²SCAN": 0.72, "HISS": 0.86, "r²SCAN": 0.4}, "phonon_energy_meV": {"HSE06": 33, "DD-r²SCAN": 34, "HISS": 35, "r²SCAN": 31}, "Huang_Rhys_factor": {"HSE06": 17.0, "DD-r²SCAN": 18.0, "HISS": 22.0, "r²SCAN": 10.0}}, {"charge": -1, "net_spin_μB": 0, "structure_in_HSE06": "One F lies between the sites, with 1 N at 1.43 Å and 1 Li at 1.73 Å. One Li lies 0.70 Å from a 4-fold site of Ga, with 1 F at 1.73 Å, 4 N at 1.96 to 2.52 Å and 3 Ga at 2.67 to 2.72 Å. Those two atoms are 1.73 Å apart.", "relaxation_energy_eV": {"HSE06": 0.79, "DD-r²SCAN": 0.81, "HISS": 0.91, "r²SCAN": 0.61}, "phonon_energy_meV": {"HSE06": 39, "DD-r²SCAN": 39, "HISS": 39, "r²SCAN": 39}, "Huang_Rhys_factor": {"HSE06": 18.0, "DD-r²SCAN": 19.0, "HISS": 21.0, "r²SCAN": 14.0}}], "electron_capture": {"reaction": "Li_Ga–F_i(0) + e⁻ → Li_Ga–F_i(-1)", "centre": "neutral", "energy_released_eV": {"HSE06": 2.19, "DD-r²SCAN": 2.37, "HISS": 2.59, "r²SCAN": 1.83}, "Marcus's_barrier_eV": {"HSE06": 0.74, "DD-r²SCAN": 0.84, "HISS": 0.82, "r²SCAN": 0.86}, "emitted_light_eV": {"HSE06": 1.4, "DD-r²SCAN": 1.56, "HISS": 1.68, "r²SCAN": 1.21}, "its_width_at_0_K_eV": {"HSE06": 0.44, "DD-r²SCAN": 0.45, "HISS": 0.46, "r²SCAN": 0.42}, "absorbed_light_that_frees_the_carrier_eV": {"HSE06": 2.85, "DD-r²SCAN": 3.09, "HISS": 3.45}, "direct_multiphonon_cross_section_at_300_K_cm²": {"HSE06": 3.3e-22, "DD-r²SCAN": 2.3e-23, "HISS": 4.8e-24, "r²SCAN": 3.5e-21}, "its_range_among_the_hybrids_in_decades": 1.8, "in_HSE06": {"coupling_eV_per_u½Å": 0.0082, "coupling_taken_at": "Li_Ga–F_i(-1)", "Sommerfeld_factor_at_300_K": 1.0, "coefficient_at_300_K_cm³_per_s": 8.6e-15, "cross_section_cm²": {"150 K": 3.8e-23, "450 K": 2.9e-21}, "its_activation_energy_near_300_K_eV": 0.12}}, "hole_capture": {"reaction": "Li_Ga–F_i(-1) + h⁺ → Li_Ga–F_i(0)", "centre": "attractive", "energy_released_eV": {"HSE06": 1.02, "DD-r²SCAN": 1.32, "HISS": 1.47, "r²SCAN": 0.54}, "barrier_rests_on_an_extended_curve_in": "HSE06, DD-r²SCAN, HISS and r²SCAN", "barrier_on_the_curves_eV": {"HSE06": 0.08, "r²SCAN": 0.02}, "Marcus's_barrier_eV": {"HSE06": 0.03, "DD-r²SCAN": 0.1, "HISS": 0.1, "r²SCAN": 0.0}, "emitted_light_eV": {"HSE06": 0.36, "DD-r²SCAN": 0.6, "HISS": 0.61}, "its_width_at_0_K_eV": {"DD-r²SCAN": 0.4, "HISS": 0.45}, "absorbed_light_that_frees_the_carrier_eV": {"HSE06": 1.81, "DD-r²SCAN": 2.13, "HISS": 2.38, "r²SCAN": 1.15}, "doubts_on_the_cross_section": "A value over 3.2e-14 cm² passes what s-wave scattering allows at 300 K, so it only shows that the capture is very fast.", "direct_multiphonon_cross_section_at_300_K_cm²": {"HSE06": 8.2e-14, "DD-r²SCAN": 9.7e-15, "HISS": 2e-14, "r²SCAN": 2.6e-13}, "its_range_among_the_hybrids_in_decades": 0.9, "in_HSE06": {"coupling_eV_per_u½Å": 0.049, "coupling_taken_at": "Li_Ga–F_i(0)", "Sommerfeld_factor_at_300_K": 12.0, "coefficient_at_300_K_cm³_per_s": 8.2e-07, "cross_section_cm²": {"150 K": 1.2e-13, "450 K": 7.2e-14}, "its_activation_energy_near_300_K_eV": -0.01}}, "agreement_between_methods": {"the_level_lies": {"in the gap's lower half": "HSE06, DD-r²SCAN, HISS and r²SCAN"}, "the_lower_barrier_on_the_curves_is": {"the hole's": "HSE06, DD-r²SCAN, HISS and r²SCAN"}, "the_electron's_capture_is": {"inverted": "HSE06, DD-r²SCAN, HISS and r²SCAN"}, "the_hole's_capture_is": {"inverted": "HSE06, DD-r²SCAN, HISS and r²SCAN"}, "range_of_λ_among_the_hybrids_as_percent_of_its_mean": 20}, "atoms_in_HSE06": {"orbital_that_takes_the_carrier": "By Löwdin's projections at x = 0.5 and one k-point, which can make like atoms differ, it has 68% on N4 (mostly p), and 5% on the half of the atoms that is furthest from the defect.", "bonds_and_near_distances_that_change_most_Å_from_0_to_-1": ["N4–Li1 2.387 → 2.030", "Ga2–Li1 2.892 → 2.716", "Ga2–N4 1.949 → 1.863", "N3–Li1 1.885 → 1.962", "N2–Li1 1.885 → 1.961", "Ga3–N4 1.933 → 1.869"], "columns": "atom | place at x = 0, in Å from the defect's middle | move to x = 1, in Å | moments at x = 0 and 1, in μB | Bader charges likewise", "nearest_atoms": ["F1 | 0.29 0.17 0.80 | -0.08 -0.05 0.09 | 0.02 0.00 | -0.51 -0.50", "Li1 | -0.29 -0.17 -0.80 | 0.19 0.11 -0.01 | 0.01 0.00 | 0.87 0.87", "N1 | -0.05 -0.03 2.20 | -0.03 -0.02 0.08 | 0.01 0.00 | -0.82 -0.83", "N2 | -0.09 -2.04 -0.83 | 0.00 0.02 0.00 | 0.01 0.00 | -1.75 -1.73", "N3 | -1.81 0.94 -0.83 | 0.02 -0.01 0.00 | 0.01 0.00 | -1.75 -1.73", "N4 | 1.78 1.02 -0.89 | -0.12 -0.07 0.00 | 0.73 0.00 | -1.24 -1.71", "Ga1 | 1.63 0.94 2.64 | -0.01 -0.01 0.00 | 0.00 0.00 | 1.71 1.71", "N5 | -0.10 -0.06 -3.31 | 0.02 0.01 -0.03 | 0.01 0.00 | -1.70 -1.71", "Ga2 | 1.51 0.87 -2.81 | 0.04 0.02 0.06 | 0.03 0.00 | 1.68 1.68", "Ga3 | 3.15 -0.08 -0.08 | -0.09 0.06 -0.05 | 0.02 0.00 | 1.70 1.69"]}, "curves_in_HSE06": {"columns": "x | Q in u½Å | the cell's energy in eV above its own minimum, of Li_Ga–F_i(0) | of Li_Ga–F_i(-1). Brackets mark a point that the curve leaves out, as one charge's electrons are changing their state there or before it, and a dash one that wasn't obtained.", "points": ["-2.21 | -4.52 | 2.588 | 5.405", "-1.61 | -3.29 | 1.393 | 3.748", "-1.05 | -2.14 | 0.597 | 2.423", "-0.51 | -1.03 | 0.140 | 1.380", "0.00 | 0.00 | 0.000 | 0.644", "0.25 | 0.51 | 0.034 | 0.374", "0.50 | 1.02 | 0.136 | 0.172", "0.75 | 1.53 | 0.302 | 0.045", "1.00 | 2.04 | 0.517 | 0.000", "1.45 | 2.96 | (0.828) | 0.162", "1.85 | 3.77 | – | 0.637", "2.21 | 4.52 | – | 1.448", "2.55 | 5.22 | – | 2.664"]}, "host_crystal": {"primitive_cell_Å": ["3.1839 0.0000 0.0000", "-1.5920 2.7574 0.0000", "0.0000 0.0000 5.1846"], "supercell_matrix": [[3, -1, 1], [-2, -3, 2], [1, -2, -2]], "nearest_image_Å": 12.6, "means_over_directions_in_r²SCAN": {"optical_permittivity": 5.43, "static_permittivity": 9.95, "mean_longitudinal_optical_phonon_meV": 91}, "masses_of_one_band_and_valley_in_HSE06": {"electron": {"density_of_states": 0.2, "harmonic_mean": 0.2}, "hole": {"density_of_states": 1.4, "harmonic_mean": 0.51}}}, "notes_on_the_results": {"notes_with_values_in_HSE06_unless_they_name_another_method": ["The search for starts, in HSE06 or r²SCAN, met a state well under its own lowest Li_Ga–F_i(0), at this charge or another, in which the host had rearranged further or another defect had formed. That state wasn't taken as a start."]}, "run_times": ["HSE06 relaxation and search for lower electronic states in our DFT code, 3 runs (157 atoms): 22 to 25 s each on one H100.", "HSE06 in our DFT code: both charges' relaxations, the points of both curves, and the searches for lower electronic states (157 atoms): 213 s on one H100.", "HSE06 relaxation of the perfect supercell, and band edges in the primitive cell, in our DFT code (156 atoms): 16 s on one H200.", "HSE06 electron–phonon couplings with the band edges in our DFT code (157 atoms): 147 s on one H100.", "DD-r²SCAN in our DFT code: both charges' relaxations, the points of both curves, and the searches for lower electronic states (157 atoms): 211 s on one H100.", "DD-r²SCAN relaxation of the perfect supercell, and band edges in the primitive cell, in our DFT code (156 atoms): 23 s on one H200.", "HISS in our DFT code: both charges' relaxations, the points of both curves, and the searches for lower electronic states (157 atoms): 251 s on one H100.", "HISS relaxation of the perfect supercell, and band edges in the primitive cell, in our DFT code (156 atoms): 27 s on one H200.", "r²SCAN in our DFT code: both charges' relaxations, the points of both curves, and the searches for lower electronic states (157 atoms): 853 s on 32 vCPUs (AMD EPYC 9755).", "r²SCAN relaxation of the perfect supercell, and band edges in the primitive cell, in our DFT code (156 atoms): 24 s on 32 vCPUs (AMD EPYC)."]}